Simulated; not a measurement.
{"formula": "SbBO3", "space_group": "P2_1/c", "property": "lattice thermal conductivity", "of": {"temperature_K": 600}, "method": {"name": "the phonons' Boltzmann equation with three-phonon, four-phonon and isotope scattering, and wave-like tunnelling between branches, on forces from r²SCAN+rVV10", "program": "The DFT code, phono3py 4.13 and FourPhonon 1.3, with our own scripts for the force constants", "known_error": "In our test of r²SCAN near 300 K on 7 crystals with such strongly damped phonons, it was typically a factor of 1.4 from the measured value, and mostly too low."}, "notes": ["The crystal is taken as perfectly ordered, and any mixing of its elements on one kind of site, as in a solid solution, would usually lower the conductivity, and greatly if their masses differ widely.", "The conductivity is a mean over directions, for the perfect lattice as it is at 0 K, whether or not that survives to this temperature.", "The force constants were fitted to the forces in 70 randomly displaced supercells, with Born charges found by perturbation theory with r²SCAN.", "The strongest bonds set the cubic forces' share, which says little of a loosely held atom.", "The carriers' medians are weighted by the heat that each mode carries, and that of the free path needn't be the product of the other two. These medians follow whichever modes still carry the heat, so more scattering can raise them.", "Branches are counted from the lowest at each wavevector.", "The phonons' mesh has 315 wavevectors, and a listed mode's share of the heat is that of all its equivalent wavevectors together. The modes nearest Γ also stand for the longer waves that the mesh misses, so their shares, and those of the lowest frequencies, depend on the mesh. The four-phonon rates are sampled at random, so the lifetime and share of a mode that is scattered mostly that way can be far off.", "Tunnelling between branches is in the conductivity, and is left out of the shares of the heat and of the medians.", "An element's sites are numbered in the order in which the structure lists them.", "Wavevectors q are in the reciprocal axes of the conventional cell.", "The values leave out spin–orbit coupling.", "The remaining notes are on the crystal's structure and ground state.", "The gap in r²SCAN+rVV10 is typically 20 to 30% too narrow, by our tests."], "caution": "Some of these results are doubtful; see the notes after them.", "structure": {"cell": {"a": 6.509, "b": 4.956, "c": 8.445, "beta": 107}, "sites": [["Sb", "4e", 0.2417, 0.2051, 0.1184], ["B", "4e", 0.2851, 0.7402, 0.3733], ["O", "4e", 0.1686, 0.6219, 0.4674], ["O", "4e", 0.2256, 0.5028, 0.8173], ["O", "4e", 0.4466, 0.6004, 0.3364]], "relaxed_in": "r²SCAN+rVV10", "starting_structure": "a guess, made by putting other elements into another crystal's structure, and relaxing or resizing it with learned potentials"}, "values": {"conductivity_W_per_m_K": 1.2, "conductivity_by_axis_W_per_m_K": {"a": 1.5, "b": 1.1, "c": 1.2}, "principal_conductivities_W_per_m_K": [1.0, 1.1, 1.6], "isotopically_pure_conductivity_W_per_m_K": 1.2, "conductivity_in_100_nm_grains_W_per_m_K": 1.1, "conductivity_by_axis_within_one_100_nm_grain_W_per_m_K": {"a": 1.4, "b": 0.98, "c": 1.2}, "frequency_below_which_heat_is_carried_in_100_nm_grains_cm-1": {"50%": 54, "90%": 418}, "percent_of_heat_by_the_lowest_three_branches_in_100_nm_grains": 55, "lattice_thermal_diffusivity_mm2_per_s": 0.45, "isochoric_heat_capacity_MJ_per_m3_K": 2.72, "heat_carriers": {"median_free_path_nm": 3.3, "median_speed_km_per_s": 2.3, "median_lifetime_ps": 1.7, "percent_of_heat_capacity_that_carries_half_the_heat": 0.95}, "frequency_below_which_heat_is_carried_cm-1": {"50%": 48, "90%": 400}, "percent_of_heat_by_frequency_cm-1": {"0 to 50": 52, "50 to 100": 16, "100 to 150": 5, "150 to 200": 4, "200 to 250": 3, "250 to 300": 3, "300 to 350": 1, "350 to 400": 6, "400 to 450": 2, "450 to 500": 4, "over 500": 4}, "percent_of_heat_by_branch": {"1": 16, "2": 21, "3": 22, "4": 3, "5": 2, "6": 1, "7 to 60": 34}, "modes_that_carry_the_most_heat": [{"branch": 3, "at": "q = (0, 1/9, 0)", "equivalent_wavevectors": 2, "frequency_cm-1": 28, "speed_km_per_s": 3.6, "lifetime_ps": 11, "percent_of_heat": 3.8}, {"branch": 3, "at": "q = (0, 0, 1/5)", "equivalent_wavevectors": 2, "frequency_cm-1": 30, "speed_km_per_s": 3.6, "lifetime_ps": 10, "percent_of_heat": 3.7}, {"branch": 3, "at": "q = (1/7, 1/9, 0)", "equivalent_wavevectors": 4, "frequency_cm-1": 39, "speed_km_per_s": 4.1, "lifetime_ps": 4.6, "percent_of_heat": 3.4}, {"branch": 3, "at": "q = (1/7, 0, 0)", "equivalent_wavevectors": 2, "frequency_cm-1": 34, "speed_km_per_s": 4.3, "lifetime_ps": 6.1, "percent_of_heat": 2.9}, {"branch": 2, "at": "q = (1/7, 1/9, 0)", "equivalent_wavevectors": 4, "frequency_cm-1": 31, "speed_km_per_s": 3.5, "lifetime_ps": 5.3, "percent_of_heat": 2.9}, {"branch": 2, "at": "q = (0, 1/9, 0)", "equivalent_wavevectors": 2, "frequency_cm-1": 28, "speed_km_per_s": 3.5, "lifetime_ps": 8.1, "percent_of_heat": 2.5}, {"branch": 3, "at": "q = (0, 1/9, 1/5)", "equivalent_wavevectors": 4, "frequency_cm-1": 48, "speed_km_per_s": 3.5, "lifetime_ps": 3.4, "percent_of_heat": 1.9}, {"branch": 1, "at": "q = (0, 0, 1/5)", "equivalent_wavevectors": 2, "frequency_cm-1": 18, "speed_km_per_s": 2.7, "lifetime_ps": 8.7, "percent_of_heat": 1.7}], "heat_capacity_weighted_anharmonic_linewidth_percent_of_frequency": 7.9, "that_linewidth_without_four_phonon_scattering_percent": 4.5, "cubic_forces_at_classical_thermal_displacements_percent_of_harmonic": 19, "four_phonon_percent_of_heat_carrying_phonons_scattering": 30, "tunnelling_percent_of_conductivity": 43}, "ground_state": {"method": "r²SCAN+rVV10", "program": "dft", "energy_above_hull_meV_per_atom": 34, "magnetic_order": "none"}, "notes_on_the_results": {"notes": ["The direction of the lowest principal value lies 22° from the normal to a and b.", "The conductivity would be 33% higher without four-phonon scattering, and unchanged in the relaxation-time approximation.", "Our own correction for the longest sound waves, which phono3py's mesh samples poorly, gives 8% of the conductivity.", "The grains' walls are taken to scatter every phonon. The conductivity in grains includes 0.52 W/(m K) of tunnelling, which was calculated again with the walls' scattering added to the modes' widths. The values by axis within one grain include tunnelling.", "Tunnelling isn't calculated again for the mean values without four-phonon scattering and with one isotope of each element, but is held at 0.53 W/(m K).", "By the fitted force constants, the lowest optical mode at Γ is 72 cm⁻¹, with 73% of its kinetic energy on Sb and 25% on O (15% on O1); and the lowest mode of the waves that double the cell, at q = (1/2, 0, 1/2), is 37 cm⁻¹, with 50% of its kinetic energy on Sb and 46% on O (24% on O2 and 17% on O1). Under 40 cm⁻¹ the fit can be off by tens of cm⁻¹, and can hide a weak instability. A mode can be low because its atoms are heavy, so these shares needn't show which atom is held most loosely.", "At 600 K its phonons are strongly damped. Heat then also shifts their frequencies, which is left out, and can change the value by a third or more.", "A separate calculation of its harmonic spectrum, by frozen waves, found no imaginary mode at its own wavevectors.", "The remaining notes are on the crystal's structure and ground state.", "Learned potentials relaxed some other structures of this formula and put them higher, and DFT didn't calculate them, so one may still be lower."]}, "run_times": {"this_property": ["Drawing of randomly displaced supercells: 4 s on 4 vCPUs (AMD EPYC).", "r²SCAN+rVV10 single point, 74 runs: from 6 s (60 atoms, 6 k-points) to 33 s (100 atoms, 6 k-points) on 16 vCPUs (Intel Xeon), summing to 16 min.", "r²SCAN DFPT permittivity and Born charges with their ground state (20 atoms, 36 k-points, further k-points of its own for the field's response): 23 s on 16 vCPUs (Intel Xeon).", "phono3py and FourPhonon, phonon Boltzmann transport with three-phonon scattering and randomly sampled four-phonon processes, after a fit of force constants to given forces (20 atoms, 315 three-phonon q-points): 5.2 min on 16 vCPUs (Intel Xeon).", "Together these used 5.9 vCPU-hours."]}}